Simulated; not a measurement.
{"formula": "Al(OH)2Br·2H2O", "space_group": "C2/c", "property": "relaxed structure and formation energy", "method": {"name": "r²SCAN+rVV10", "program": "dft", "known_error": "On molecular and organic crystals with hydrogen in our tests, none with a Hubbard U, it put 14 formation energies 0.1 eV per atom below their measured enthalpies, and made volumes 5% too small, on average. Its competing phases and elements may have used any of our builds. Put on one zero, their energies agreed within 0.13 meV per atom in nine of ten, but about one magnetic run in fifty ended in another state."}, "notes": ["A learned potential took the relaxation's first steps, and DFT finished it. No distortion of lower symmetry was looked for, except any that an order of spins or orbitals brings, so the crystal may be unstable against one.", "The hull is built from a list of measured and predicted phases of these elements, in the same method. Most of those were relaxed by a learned potential and then loosely by DFT, which in a few left the potential's cell as it was.", "The formation energy leaves out zero-point energy, which matters with so much hydrogen.", "A label such as O1 counts that element's sites, in the structure's order.", "The formation energy is relative to fcc Al, O₂ molecules, H₂ molecules and solid Br₂.", "Our list of phases has no other structure of this formula, so none was compared.", "The gap in r²SCAN+rVV10 is typically 20 to 30% too narrow, by our tests."], "values": {"formation_energy_eV_per_atom": -1.493, "energy_above_hull_meV_per_atom": 3, "cohesive_energy_eV_per_atom": 4.05, "band_gap_eV": 5.44, "gap_is_direct": false, "least_direct_gap_eV": 5.46, "density_g_per_cm3": 2.28, "volume_Å3_per_atom": 10.74, "magnetic_order": "none", "dimensions_of_bonding": 1, "is_polar": false, "nearest_neighbours_Å": {"O–H": 0.96, "Al–O": 1.85, "H–Br": 2.3}, "neighbours": {"Al": "6 O (2 at 1.85, 2 at 1.86 and 2 at 1.96 Å) [AlO₆ octahedron, angles 77 to 100°]", "O1": "1 H at 0.96 Å and 2 Al at 1.85 and 1.86 Å (Al–O–Al 103°)", "O2": "2 H at 0.98 Å (105° apart) and 1 Al at 1.96 Å", "H1, H2 and H3": "1 O at 0.96 to 0.98 Å, facing 1 Br at 2.30 to 2.43 Å (O–H···Br 163 to 173°)", "Br": "4 H (2 at 2.30 and 2 at 2.34 Å)"}, "shortest_distances_of_other_pairs_Å": {"Al–Al": 2.89}, "lowest_mixture_of_other_formulas": [{"formula": "AlBr3·6H2O", "space_group": "R-3c", "share_of_atoms": 0.611, "formation_energy_eV_per_atom": -1.221, "structure_is_by_analogy": true}, {"formula": "Al(OH)3", "space_group": "P2_12_12_1", "share_of_atoms": 0.389, "formation_energy_eV_per_atom": -1.926, "structure_is_from": "the Materials Project"}], "energy_above_that_mixture_meV_per_atom": 3}, "measured": ["Measured at an unlisted temperature: a = 9.112 Å, b = 13.372 Å, c = 5.145 Å and β = 122.96° (Sun et al., Dalton Transactions, 2013; COD 7023153). The relaxed volume is 2.0% smaller. In the measured cell, the relaxed fractional coordinates put every atom but H within 0.06 Å of its measured place, and every H within 0.41 Å. A measured place of H is often rough, above all where it was found with X-rays, which hardly see H and put it too near the atom that it is bonded to.", "Measured: volume 10.96 Å³/atom (296 K, diffraction)."], "structure": {"cell": {"a": 9.068, "b": 13.169, "c": 5.142, "beta": 122.93}, "sites": [["Al", "4e", 0, 0.0502, 0.25], ["O", "8f", 0.1312, 0.0403, 0.6764], ["O", "8f", 0.1448, 0.1639, 0.2708], ["H", "8f", 0.0902, 0.2162, 0.1094], ["H", "8f", 0.2387, 0.0741, 0.8272], ["H", "8f", 0.2424, 0.3507, 0.7038], ["Br", "4e", 0, 0.6553, 0.25]], "relaxed_in": "r²SCAN+rVV10", "before_relaxation": {"source": "a calculated one from the Alexandria database", "space_group": "C2/c", "cell": {"a": 9.104, "b": 13.617, "c": 5.231, "beta": 123.27}, "sites": [["Al", "4e", 0, 0.0488, 0.25], ["O", "8f", 0.1333, 0.0381, 0.6746], ["O", "8f", 0.1447, 0.1615, 0.2677], ["H", "8f", 0.0879, 0.2138, 0.1105], ["H", "8f", 0.2389, 0.0736, 0.8256], ["H", "8f", 0.2423, 0.3518, 0.7111], ["Br", "4e", 0, 0.6599, 0.25]]}}, "notes_on_the_results": {"notes": ["Through its 6 O, Al shares edges with 2 Al. That count leaves out Br.", "The strongest bonds, judged by their lengths, form chains and single Br atoms, and the shortest contact between those is H–Br at 2.30 Å. Between atoms other than H it is O–O at 3.07 Å.", "The Al(OH)₃ in the mixture lies 12 meV per atom below a measured form, which is in space group P2_1/c (COD 1200016).", "No moments survive from a start with parallel spins.", "The band gap is indirect, from a point near k = (0.26, 0, −0.19) to Γ. At their nearest, the two edges' k-points lie 0.24 Å⁻¹ apart. The least direct gap lies at Γ. Here k is in the reciprocal axes of the conventional cell."]}, "run_times": {"relaxation_and_ground_state": ["The learned potential PET-MAD, first guess at the structure, which DFT may not use (24 atoms): 12 s on 4 vCPUs (AMD EPYC).", "r²SCAN+rVV10 single point (24 atoms, 45 k-points, spin-polarised): 9 s on 16 vCPUs (Intel Xeon).", "r²SCAN+rVV10 relaxation, 2 runs (24 atoms): 13 s (160 k-points, 2 steps) and 16 s (45 k-points, 10 steps) on 16 vCPUs (Intel Xeon).", "r²SCAN+rVV10 single point with band energies, 3 runs (24 atoms, 45 k-points): from 5 s (bands at 15 k-points) to 6 s (bands at 17 k-points) on 16 vCPUs (Intel Xeon), summing to 17 s.", "Together these used 15 vCPU-minutes."]}}